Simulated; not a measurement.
{"formula": "Sn6Te5S", "space_group": "C2/m", "property": "electric field gradients and quadrupole couplings", "method": {"name": "r²SCAN+rVV10", "program": "dft", "known_error": "In our tests on 74 crystals, 83 quadrupole couplings of various elements lay typically 10% from the measured ones, and within 25% four times in five, though small ones can be far off."}, "notes": ["The gradients are for atoms at rest. Vzz is the tensor's principal value of largest size. A coupling is the size of eQVzz/h, for the isotope's tabulated quadrupole moment Q (Stone, IAEA, INDC(NDS)-0833, 2021). A site's number counts its element's sites in the structure's order.", "Spin–orbit coupling is left out, which can move the gradients at and beside Sn and Te. In our tests it moved some heavy elements' by next to nothing, and Bi's in Bi₂Se₃ by over half."], "caution": "Some of these results are doubtful; see the notes after them.", "structure": {"cell": {"a": 7.634, "b": 13.263, "c": 7.646, "beta": 109.66}, "sites": [["Sn", "4i", 0.2651, 0, 0.7413], ["Sn", "8j", 0.2385, 0.3415, 0.7405], ["Te", "2a", 0, 0, 0], ["Te", "4g", 0, 0.3251, 0], ["Te", "4h", 0, 0.1648, 0.5], ["S", "2d", 0, 0.5, 0.5]], "relaxed_in": "r²SCAN+rVV10", "starting_structure": "a calculated one from the Alexandria database"}, "values": {"sites": {"Sn1": {"Vzz_1e21_V_per_m2": 6.39, "asymmetry": 0.08}, "Sn2": {"Vzz_1e21_V_per_m2": 5.54, "asymmetry": 0.06}, "Te1": {"Vzz_1e21_V_per_m2": 7.88, "asymmetry": 0.14}, "Te2": {"Vzz_1e21_V_per_m2": -4.32, "asymmetry": 0.96}, "Te3": {"Vzz_1e21_V_per_m2": -5.37, "asymmetry": 0.01}, "S": {"Vzz_1e21_V_per_m2": 0.47, "asymmetry": 0.03, "Vzz_axis": "along c", "isotope": "33S", "quadrupole_coupling_size_MHz": 0.782, "highest_NQR_line_MHz": 0.391}}}, "ground_state": {"method": "r²SCAN+rVV10", "program": "dft", "energy_above_hull_meV_per_atom": 37, "magnetic_order": "none"}, "notes_on_the_results": {"notes": ["By Löwdin's projections, S's p orbital along the axis of Vzz holds 1.52 electrons, and the two across it 1.53 each on average. These counts move charge from anions to cations, so they compare only between sites with like neighbours, and to about 0.03 electron. In our tests an imbalance of under 0.2 electron followed the gradient poorly.", "At Sn1, Sn2, Te1, Te2 and Te3, a coarser mesh of k-points may change the gradient by up to a quarter, or by 0.04 × 10²¹ V/m² where it is small.", "Where the asymmetry is near 1, Vzz's sign and axis say little.", "The remaining notes are on the crystal's structure and ground state.", "The ground state's bands, in r²SCAN+rVV10, touch or overlap only slightly, and that functional can close a real gap."]}, "run_times": {"this_property": ["r²SCAN+rVV10 single point with electric field gradients, 2 runs (12 atoms): 20 s (294 k-points) and 27 s (576 k-points) on 16 vCPUs (AMD EPYC).", "r²SCAN+rVV10 single point (12 atoms, 294 k-points): 27 s on 16 vCPUs (AMD EPYC).", "Together these used 20 vCPU-minutes."]}}